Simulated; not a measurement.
{"formula": "Pd7AgTe2", "space_group": "I4/mmm", "property": "electric field gradients and quadrupole couplings", "method": {"name": "r²SCAN", "program": "dft", "known_error": "In our tests on 74 crystals, 83 quadrupole couplings of various elements lay typically 10% from the measured ones, and within 25% four times in five, though small ones can be far off."}, "notes": ["Spin–orbit coupling is left out, which can move the gradients at and beside Te. In our tests it moved some heavy elements' by next to nothing, and Bi's in Bi₂Se₃ by over half."], "caution": "Some of these results are doubtful; see the notes after them.", "structure": {"cell": {"a": 4.013, "c": 22.363}, "sites": [["Pd", "2a", 0, 0, 0], ["Pd", "4d", 0, 0.5, 0.25], ["Pd", "8g", 0, 0.5, 0.0888], ["Ag", "2b", 0, 0, 0.5], ["Te", "4e", 0, 0, 0.1662]], "relaxed_in": "r²SCAN", "starting_structure": "a calculated one from the Alexandria database"}, "values": {"sites": null}, "ground_state": {"method": "r²SCAN", "program": "dft", "energy_above_hull_meV_per_atom": 43, "magnetic_order": "none"}, "notes_on_the_results": {"notes": ["The gradients are for atoms at rest. Vzz is the tensor's principal value of largest size, in 10²¹ V/m², and η its asymmetry. C_Q is the size of eQVzz/h, for ¹⁰⁵Pd, which has spin 5/2 and Q = +660 mb (Stone, IAEA, INDC(NDS)-0833, 2021). A site's number counts its element's sites in the structure's order. None is given as a value, since a gradient at Pd didn't settle.", "The gradient at Pd1 didn't settle, since its Vzz of about −0.28 changes by 0.14 on a coarser mesh of k-points.", "At Pd2, Vzz = +2.71 along c and η = 0, so ¹⁰⁵Pd has C_Q = 43.2 MHz and its highest NQR line at 13.0 MHz.", "At Pd3, Vzz = −3.95 at right angles to c and η = 0.86, so ¹⁰⁵Pd has C_Q = 63.0 MHz and its highest NQR line at 17.0 MHz.", "By Löwdin's projections, Pd2's d orbitals hold 9.40 electrons, and dxy + dx²−y² − (dxz + dyz)/2 − dz² is +0.02, with z along the axis of Vzz; Pd3's d orbitals hold 9.38 electrons, and dxy + dx²−y² − (dxz + dyz)/2 − dz² is −0.13, with z along the axis of Vzz. These counts move charge from anions to cations, so they compare only between sites with like neighbours, and to about 0.03 electron. A positive imbalance makes Vzz more positive, but uneven p orbitals, which aren't counted, often outweigh it.", "Vzz at other sites: Ag +0.61, Te −3.94.", "At another element's site that isn't called unsure, a coarser mesh of k-points may change the gradient by up to a quarter, or by 0.04 × 10²¹ V/m² where it is small."]}, "run_times": {"this_property": ["r²SCAN single point with electric field gradients (10 atoms, 2,304 k-points): 16 s on 16 vCPUs (AMD EPYC).", "r²SCAN single point with electric field gradients (10 atoms, 1,024 k-points): 47 s on 4 vCPUs (AMD EPYC).", "r²SCAN single point (10 atoms, 576 k-points): 43 s on 4 vCPUs (AMD EPYC).", "Together these used 10 vCPU-minutes."]}}